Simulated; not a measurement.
{"material": "amorphous Mo₅₄Al₁₇Ni₁₇Zr₁₂", "family": "amorphous metals", "design": {"base": "Mo", "second": "Zr", "second_percent": 12, "third": "Ni", "third_percent": 17, "fourth": "Al", "fourth_percent": 17}, "nominal_atomic_percent": {"Al": 17.0, "Mo": 54.0, "Ni": 17.0, "Zr": 12.0}, "method": "One cell of this glass, which learned potentials quenched from the melt and DFT then relaxed. One cell's values scatter about the glass's. So fast a quench leaves more disorder than a real glass has, and the composition may really crystallise or unmix. VASP then calculated the cells in r²SCAN at one k-point, without spin. A cell counts as relaxed if no force is over 0.15 eV/Å. For the moduli, our DFT code relaxed the atoms of this cell further, to a tolerance of 0.01 eV/Å, in r²SCAN at one k-point, at VASP's volume and with spin treated as in VASP. No atom moved by more than 0.02 Å. Our DFT code then relaxed the atoms again under each of six strains, at ±1%. A cell gives no moduli if an atom then moves by over 0.15 Å. One k-point is coarse for a metal, so a finer mesh could move the moduli either way. The moduli are Voigt's averages, an upper bound. Neighbours are counted within the mean of their solid-angle shells, and their means are over the atoms. The mean bond length averages each kind of bond's median. The formation energy is from the elements' crystals and molecules, whose runs had their own cutoff and k-meshes, with no correction.", "check_against_measurements": {"summary": "Against measurements on amorphous metals, this method's mean error, and its root-mean-square error in a change, were: density 3% high and 9% (31 cases); Young's modulus 9% low and 17% (58 cases, and 2 with no value). Over amorphous materials of all sorts, they were 1% high and 2% for 50 bond lengths, and 1% high and 13% for 53 coordination numbers. No formation energy or thermal conductivity was compared. Magnetisations were compared almost only for alloys rich in Fe, Co and Ni. The spins start parallel, so a dilute alloy can keep a moment here and really be no ferromagnet, as Co₄₅Y₅₅ did, with 0.12 T. Moduli for which DFT relaxed the atoms under strain, as here, weren't compared with measurements. In those that were, a learned potential proposed how the atoms shift, which relaxes them less fully, and so gives stiffer values. So this record's method is probably further below measured moduli, on average, than that comparison shows.", "properties": {"density": {"bar": "missed, with an error in a change of 9%, against a bar of 5.5% and 80% for predicting no change", "least_change_taken_as_resolved": "10%"}, "Young's modulus": {"bar": "unchecked", "least_change_taken_as_resolved": "22%"}}}, "atoms_in_the_cell": {"Al": 18, "Mo": 55, "Ni": 17, "Zr": 12}, "density_g_per_cm3": 8.166, "youngs_modulus_gpa": 141.878, "mean_coordination": 12.471, "mean_bond_length_angstrom": 2.826, "formation_energy_ev_per_atom": 0.007, "bulk_modulus_gpa": 182.369, "shear_modulus_gpa": 51.768, "failures": [], "structure_from_the_learned_potential": {"cubic_cell_side_angstrom": 11.694, "positions_angstrom": {"Al": [[3.458, 11.243, 5.184], [0.043, 8.395, 10.764], [8.786, 6.526, 9.714], [0.639, 3.621, 10.324], [0.271, 7.827, 4.214], [9.516, 8.039, 3.34], [7.115, 5.469, 6.434], [10.093, 2.172, 7.126], [3.999, 1.901, 6.461], [9.949, 3.735, 3.279], [2.61, 6.523, 2.938], [2.302, 4.832, 8.47], [6.356, 1.315, 7.273], [9.382, 0.831, 1.877], [4.917, 9.342, 8.44], [1.502, 11.295, 8.159], [10.385, 10.323, 0.846], [6.562, 9.544, 0.792]], "Mo": [[1.222, 10.317, 0.626], [5.893, 0.808, 4.568], [4.555, 8.164, 10.857], [4.154, 0.198, 8.547], [10.321, 8.375, 6.201], [3.124, 0.847, 2.028], [0.192, 7.882, 1.597], [0.547, 6.238, 6.452], [2.556, 7.368, 5.566], [3.052, 7.344, 8.093], [8.946, 0.681, 8.965], [5.203, 2.899, 3.48], [6.942, 4.545, 9.439], [10.859, 1.194, 11.311], [8.502, 4.998, 0.28], [2.014, 6.543, 10.583], [7.213, 8.846, 9.977], [7.59, 3.019, 2.412], [5.372, 10.946, 10.54], [6.106, 6.993, 8.534], [8.282, 2.319, 11.587], [0.36, 0.613, 1.909], [11.205, 3.753, 5.481], [10.592, 11.093, 7.022], [4.593, 5.581, 7.109], [2.549, 9.587, 9.989], [0.766, 10.083, 5.689], [7.908, 5.588, 2.66], [3.918, 10.392, 0.913], [10.533, 1.049, 4.648], [1.211, 5.097, 1.092], [10.914, 10.337, 3.542], [4.832, 3.253, 8.73], [0.899, 2.77, 3.26], [10.966, 5.907, 11.345], [9.71, 9.095, 8.993], [4.128, 1.535, 11.32], [8.305, 11.092, 11.039], [4.5, 5.616, 9.982], [3.094, 3.872, 11.028], [3.147, 3.817, 2.299], [5.504, 10.334, 3.329], [8.248, 7.731, 7.311], [11.284, 10.809, 9.904], [10.683, 3.345, 0.884], [1.884, 0.552, 10.742], [7.395, 10.573, 8.163], [2.465, 2.179, 8.789], [0.558, 5.229, 3.719], [6.551, 6.665, 11.544], [0.69, 8.743, 8.154], [6.594, 1.559, 9.932], [9.659, 5.886, 4.997], [11.523, 6.302, 8.885], [9.605, 5.111, 7.277]], "Ni": [[0.323, 3.767, 7.804], [3.025, 9.762, 7.079], [3.822, 5.973, 0.788], [7.842, 3.022, 7.76], [8.343, 10.24, 2.274], [7.165, 8.114, 2.719], [3.108, 1.857, 4.32], [5.464, 10.845, 6.428], [7.596, 7.313, 4.857], [8.368, 0.615, 6.275], [2.553, 8.107, 0.841], [10.341, 5.899, 2.146], [1.389, 0.185, 4.029], [5.638, 3.558, 6.057], [8.213, 0.552, 3.822], [11.678, 1.474, 8.849], [1.475, 2.507, 0.688]], "Zr": [[8.999, 7.955, 0.559], [8.049, 9.986, 5.058], [5.714, 3.905, 0.517], [1.132, 1.513, 6.192], [2.368, 9.555, 3.206], [8.028, 3.057, 5.169], [6.367, 0.644, 1.508], [5.357, 5.521, 4.022], [4.853, 7.877, 2.186], [9.719, 3.638, 9.606], [5.216, 8.361, 5.689], [2.693, 4.316, 5.444]]}}, "structure_relaxed_by_dft": {"cubic_cell_side_angstrom": 11.689, "positions_angstrom": {"Al": [[3.443, 11.215, 5.136], [0.121, 8.389, 10.781], [8.765, 6.504, 9.693], [0.664, 3.591, 10.333], [0.17, 7.812, 4.347], [9.465, 8.072, 3.364], [7.09, 5.513, 6.412], [10.066, 2.174, 7.11], [4.022, 1.876, 6.405], [9.928, 3.802, 3.274], [2.668, 6.43, 2.985], [2.324, 4.83, 8.464], [6.398, 1.225, 7.268], [9.381, 0.841, 1.867], [4.969, 9.34, 8.393], [1.572, 11.276, 8.082], [10.396, 10.389, 0.709], [6.594, 9.558, 0.83]], "Mo": [[1.286, 10.341, 0.588], [5.884, 0.734, 4.504], [4.558, 8.184, 10.862], [4.156, 0.212, 8.558], [10.205, 8.6, 6.258], [3.117, 0.808, 2.022], [0.096, 8.097, 1.745], [0.468, 6.284, 6.506], [2.495, 7.343, 5.624], [3.05, 7.368, 8.171], [8.952, 0.688, 8.976], [5.178, 2.856, 3.608], [6.917, 4.493, 9.506], [10.815, 1.227, 11.269], [8.488, 5.016, 0.289], [2.045, 6.491, 10.622], [7.205, 8.828, 10.014], [7.547, 3.051, 2.441], [5.389, 10.906, 10.536], [6.086, 6.953, 8.6], [8.298, 2.345, 11.595], [0.35, 0.662, 1.876], [11.18, 3.788, 5.489], [10.652, 11.115, 7.024], [4.56, 5.588, 7.106], [2.618, 9.626, 9.956], [0.751, 10.104, 5.653], [7.946, 5.655, 2.703], [3.904, 10.361, 0.891], [10.554, 1.105, 4.591], [1.264, 5.133, 1.069], [10.999, 10.216, 3.288], [4.831, 3.22, 8.711], [0.838, 2.764, 3.246], [10.993, 5.903, 11.309], [9.764, 9.014, 9.046], [4.114, 1.489, 11.262], [8.258, 11.084, 11.009], [4.521, 5.604, 10.005], [3.125, 3.809, 11.015], [3.137, 3.732, 2.301], [5.478, 10.31, 3.3], [8.141, 7.772, 7.314], [11.374, 10.794, 9.842], [10.687, 3.431, 0.866], [1.807, 0.615, 10.682], [7.567, 10.404, 8.013], [2.466, 2.167, 8.684], [0.537, 5.269, 3.737], [6.573, 6.707, 11.606], [0.67, 8.735, 8.091], [6.576, 1.516, 9.949], [9.618, 6.014, 5.05], [11.528, 6.251, 8.911], [9.584, 5.082, 7.279]], "Ni": [[0.312, 3.789, 7.804], [3.033, 9.694, 7.021], [3.86, 5.922, 0.847], [7.796, 2.997, 7.799], [8.385, 10.28, 2.303], [7.201, 8.102, 2.647], [3.003, 1.841, 4.314], [5.413, 10.848, 6.439], [7.483, 7.363, 4.823], [8.446, 0.599, 6.26], [2.466, 8.051, 0.84], [10.381, 5.943, 2.142], [1.381, 0.105, 3.972], [5.659, 3.56, 6.132], [8.213, 0.684, 3.828], [11.662, 1.481, 8.81], [1.497, 2.527, 0.697]], "Zr": [[9.06, 7.971, 0.546], [7.988, 10.013, 4.996], [5.685, 3.864, 0.592], [1.091, 1.519, 6.152], [2.353, 9.393, 3.256], [8.03, 3.081, 5.196], [6.348, 0.651, 1.508], [5.414, 5.408, 3.91], [4.859, 7.865, 2.211], [9.745, 3.625, 9.582], [5.175, 8.275, 5.694], [2.68, 4.303, 5.468]]}}, "run_times": ["tight r²SCAN relaxation in our DFT code, 5 runs (98 to 102 atoms): 31 to 80 s each on 16 vCPUs (AMD EPYC).", "r²SCAN relaxations in our DFT code at a strain of each sign, 24 runs (98 to 102 atoms): 62 to 166 s each on 16 vCPUs (AMD EPYC, Intel Xeon)."]}